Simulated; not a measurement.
{"material": "Au(111) on TiSi-ended Ti₅Si₃(0001) (Mn₅Si₃ structure)", "family": "metal films on ceramics with which they would react", "design": {"metal": "Au(111)", "substrate": "Ti5Si3(0001):TiSi"}, "interface": "Au(111) on TiSi-ended Ti₅Si₃(0001) (Mn₅Si₃ structure)", "metal_structure": "fcc", "model": "A clean film on a clean face, at 0 K. It is strained to a common cell with at least six of its atoms to a layer, and never to a smaller one or a multiple of that, even where the two lattices match, so it usually meets the face at many different sites. The work of adhesion is the work to part them, or twice the metal's surface energy if that is less. The contact angle follows from it by the Young–Dupré equation.", "method": "r²SCAN+rVV10 with PAW at 450 eV, in the DFT code. The learned potential PET-MAD searched for the face's reconstruction and the film's placing, and DFT relaxed the lowest that it found, with the ceramic's lower half held and the film's outer layers rigid. There is no dipole correction. The metal's surface energy is for the film's own strain, by r²SCAN+rVV10, with its own PAW datasets and a smooth cutoff centred on 420 eV. The crystal was strained in the plane as the film is, and its planes' spacing was relaxed. A slab of eight such planes, with one cell in the plane and so no room to reconstruct, was relaxed, and counted from that crystal. With no strain that method gives 1.21 J/m², against 1.22 at 450 eV in the DFT code. Each material's crystal, the ceramic's surface energy and an insulator's band edges were calculated once beforehand, and aren't among this design's timed runs. The crystals and edges are from the DFT code, and a surface energy whose method isn't given above is from the DFT code.", "check_against_measurements": {"summary": "This method failed its check. On 45 pairs that would react, changes in the work of adhesion were 1.3 J/m² from those of liquid drops, mostly read at second hand, where 0.45 was allowed and predicting none gives 0.94. Under half of the large changes had the right sign. The drops' works were divided by 0.78, for temperature. A real drop lies on the products of its reaction, while this film lies on the unreacted crystal. The angle was not scored, and the height and any barrier are unchecked.", "properties": {}}, "warnings": ["This face's ending names its highest atoms, or an ionic crystal's highest cation, which needn't make up its whole outer plane."], "caution": "Some of these results are doubtful; see the notes after them.", "work_of_adhesion_J_per_m2": 2.15, "work_to_part_J_per_m2": 2.62, "work_to_part_before_sides_relax_J_per_m2": 2.84, "work_to_part_by_PET_MAD_J_per_m2": 2.08, "given_back_as_sides_relax_J_per_m2": {"film": 0.16, "ceramic": 0.07}, "contact_angle_degrees": 0, "metal_surface_energy_J_per_m2": 1.08, "ceramic_surface_energy_mean_of_both_faces_J_per_m2": 2.35, "first_layer_above_highest_ceramic_atom_angstrom": 2.13, "first_layer_to_nearest_ceramic_atom": {"Au–Ti": {"least_angstrom": 2.72, "mean_angstrom": 2.78, "film_atoms": 7, "film_atoms_near_the_least": 7, "near_means_within_angstrom": 0.35}, "Au–Si": {"least_angstrom": 2.59, "mean_angstrom": 2.65, "film_atoms": 7, "film_atoms_near_the_least": 7, "near_means_within_angstrom": 0.35}}, "in_the_top_angstrom_of_a_cell_of_the_bare_face": "3 Si and 3 Ti", "area_angstrom2": 47.8, "film_principal_strains": [-0.0312, -0.0312], "angle_as_laid_between_film_shortest_in_plane_bond_and_face_shortest_repeat_degrees": 19.1, "k_mesh": [4, 4, 1], "crystals": ["Ti₅Si₃ is indexed in P63/mcm, with a = 7.432 Å, c = 5.100 Å, as DFT relaxed it. It started from the Crystallography Open Database's entry 1541130, which PET-MAD relaxed first."], "structure_relaxed_by_PET_MAD": {"cell_angstrom": [[-3.716, -6.436, 0.0], [7.432, 0.0, 0.0], [0.0, 0.0, 29.644]], "elements": ["Ti", "Ti", "Ti", "Si", "Si", "Si", "Ti", "Ti", "Ti", "Ti", "Ti", "Si", "Si", "Si", "Ti", "Ti", "Ti", "Ti", "Ti", "Si", "Si", "Si", "Ti", "Ti", "Ti", "Ti", "Ti", "Si", "Si", "Si", "Ti", "Ti", "Au", "Au", "Au", "Au", "Au", "Au", "Au", "Au", "Au", "Au", "Au", "Au", "Au", "Au", "Au", "Au", "Au", "Au", "Au", "Au", "Au", "Au", "Au", "Au", "Au", "Au", "Au", "Au"], "positions_angstrom": [[1.845, -0.01, 14.354], [2.805, -4.835, 14.356], [-0.924, -1.594, 14.354], [4.486, 0.017, 14.404], [1.465, -2.564, 14.403], [-2.222, -3.894, 14.401], [3.721, -2.148, 13.346], [0.003, -4.29, 13.165], [5.585, 0.012, 11.906], [0.914, -1.605, 11.905], [-2.78, -4.844, 11.9], [2.928, -0.017, 11.887], [2.268, -3.893, 11.885], [-1.477, -2.526, 11.884], [0.0, -4.291, 10.585], [3.715, -2.145, 10.604], [1.857, 0.0, 9.332], [2.787, -4.828, 9.332], [-0.929, -1.608, 9.332], [4.517, 0.0, 9.332], [1.457, -2.524, 9.332], [-2.259, -3.912, 9.332], [3.716, -2.145, 8.001], [0.001, -4.291, 8.001], [5.557, 0.0, 6.938], [0.937, -1.623, 6.937], [-2.778, -4.812, 6.937], [-0.793, -6.436, 6.653], [2.255, -3.905, 6.653], [-1.462, -2.532, 6.656], [-0.001, -4.29, 5.5], [3.716, -2.145, 5.5], [0.029, -4.296, 15.884], [0.601, -1.52, 16.666], [-2.664, -5.188, 16.671], [2.641, -3.387, 16.776], [-0.49, -7.025, 16.756], [5.359, -2.488, 16.768], [2.147, -6.184, 16.665], [-1.014, -5.508, 19.187], [-0.468, -2.774, 19.192], [-3.667, -6.445, 19.216], [1.626, -4.616, 19.196], [2.167, -1.843, 19.245], [4.294, -3.691, 19.254], [1.113, -7.362, 19.242], [-2.049, -6.752, 21.777], [-1.518, -3.994, 21.777], [-0.987, -1.236, 21.777], [0.606, -5.833, 21.777], [1.136, -3.075, 21.777], [3.26, -4.914, 21.777], [3.791, -2.155, 21.777], [0.075, -4.301, 24.144], [0.606, -1.542, 24.144], [-2.58, -5.22, 24.144], [2.729, -3.381, 24.144], [-0.456, -7.059, 24.144], [5.383, -2.462, 24.144], [2.198, -6.14, 24.144]]}, "structure_relaxed_by_DFT": {"cell_angstrom": [[-3.716, -6.436, 0.0], [7.432, 0.0, 0.0], [0.0, 0.0, 29.644]], "elements": ["Ti", "Ti", "Ti", "Si", "Si", "Si", "Ti", "Ti", "Ti", "Ti", "Ti", "Si", "Si", "Si", "Ti", "Ti", "Ti", "Ti", "Ti", "Si", "Si", "Si", "Ti", "Ti", "Ti", "Ti", "Ti", "Si", "Si", "Si", "Ti", "Ti", "Au", "Au", "Au", "Au", "Au", "Au", "Au", "Au", "Au", "Au", "Au", "Au", "Au", "Au", "Au", "Au", "Au", "Au", "Au", "Au", "Au", "Au", "Au", "Au", "Au", "Au", "Au", "Au"], "positions_angstrom": [[1.875, -0.011, 14.316], [2.799, -4.807, 14.318], [-0.944, -1.605, 14.319], [4.493, 0.019, 14.428], [1.461, -2.553, 14.43], [-2.225, -3.891, 14.432], [3.718, -2.143, 13.338], [0.004, -4.288, 13.169], [5.587, 0.014, 11.873], [0.915, -1.602, 11.873], [-2.781, -4.842, 11.872], [2.931, -0.013, 11.881], [2.267, -3.89, 11.882], [-1.476, -2.526, 11.882], [0.001, -4.29, 10.585], [3.717, -2.144, 10.606], [1.857, 0.0, 9.332], [2.787, -4.828, 9.332], [-0.929, -1.608, 9.332], [4.517, 0.0, 9.332], [1.457, -2.524, 9.332], [-2.259, -3.912, 9.332], [3.716, -2.145, 8.001], [0.001, -4.291, 8.001], [5.557, 0.0, 6.938], [0.937, -1.623, 6.937], [-2.778, -4.812, 6.937], [-0.793, -6.436, 6.653], [2.255, -3.905, 6.653], [-1.462, -2.532, 6.656], [-0.001, -4.29, 5.5], [3.716, -2.145, 5.5], [0.016, -4.288, 15.892], [0.579, -1.5, 16.626], [-2.688, -5.187, 16.625], [2.614, -3.356, 16.732], [-0.483, -7.006, 16.729], [5.341, -2.5, 16.737], [2.139, -6.171, 16.629], [-1.032, -5.486, 19.096], [-0.478, -2.762, 19.101], [-3.683, -6.431, 19.141], [1.608, -4.605, 19.11], [2.153, -1.825, 19.18], [4.273, -3.676, 19.182], [1.099, -7.351, 19.18], [-2.044, -6.765, 21.628], [-1.513, -4.007, 21.628], [-0.982, -1.249, 21.628], [0.61, -5.846, 21.628], [1.141, -3.088, 21.628], [3.264, -4.926, 21.628], [3.795, -2.168, 21.628], [0.079, -4.314, 23.995], [0.61, -1.555, 23.995], [-2.575, -5.233, 23.995], [2.734, -3.394, 23.995], [-0.452, -7.072, 23.995], [5.388, -2.475, 23.995], [2.203, -6.152, 23.995]]}, "work_of_adhesion_is_capped": "The calculated work to part is larger than the metal's own work of cohesion, so the work of adhesion is the latter. The work to part is the interface's, and a margin of under about 0.1 J/m² doesn't settle which would break first.", "notes_on_the_results": {"warnings": ["To fit the cell, the film's area is reduced by over 5%. The metal's surface energy is that strained film's. The comparison with measurements used unstrained ones, so it doesn't test this one.", "The work to part, the contact angle and any cap on the work of adhesion are the strained film's too. A thick film or a drop would shed the strain, and its values would need a less strained cell.", "By PET-MAD's energies of known phases, these two would react, by 0.08 eV an atom. This is their contact before any new phase has grown."]}, "run_times": ["search of a film's placings with PET-MAD (60 atoms): 61 s on 16 vCPUs (AMD EPYC).", "r²SCAN+rVV10 relaxation of a slab, 5 runs (28 to 60 atoms): 37 to 226 s each on 16 vCPUs (AMD EPYC, Intel Xeon).", "r²SCAN+rVV10 relaxation of a metal's crystal and slab, 2 runs (8 atoms): 27 to 59 s each on 16 vCPUs (Intel Xeon)."]}